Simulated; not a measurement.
{"formula": "Ag2CdGeTe2Se2", "space_group": "C2", "property": "point defect", "of": {"defect": "In on Cd's site"}, "method": {"name": "r²SCAN+rVV10 supercell at one k-point, searched from several starting structures in PBEsol, corrected for its size, and set against HSE06's band edges", "program": "VASP 6.6.1, with our DFT code for the band edges and the permittivity, and pydefect 0.10.1 for the correction"}, "notes": ["Charges from +1 to −1 were calculated, in a supercell of 48 atoms whose images lie 11.5 Å apart. There, at one mean-value k-point, away from Γ, VASP relaxed twelve defect structures with PBEsol, and then, with r²SCAN+rVV10, the best at each charge that the defect held. A relaxation stops, often at its first step in the second functional, once it is predicted to gain under 4 meV more in the first or 8 meV in the second, and that gain is counted. One that runs out of steps may have up to 50 meV left. The size correction (after Kumagai and Oba) uses a static permittivity of 11.1 to 12.1 by axis, from our DFT code's perturbation theory with r²SCAN. That functional gives this crystal a direct gap of only 0.35 eV, so the permittivity is a rough one, from a coarse k-mesh that avoids the points of high symmetry.", "Only the nearest neighbours are listed, so longer bonds may be left out.", "The remaining notes are on the crystal's structure and ground state.", "The ground state's two gaps alone don't show whether spin–orbit coupling has inverted the bands.", "r²SCAN+rVV10 puts Cu's and Ag's filled d levels too high, so such a compound's gap is typically 0.6 to 1.1 eV too narrow, and can close.", "With spin–orbit coupling a gap in r²SCAN+rVV10 is usually too narrow, unless the bands are inverted, so it needn't be nearer the real one than the gap without."], "caution": "Some of these results are doubtful; see the notes after them.", "structure": {"cell": {"a": 13.625, "b": 6.096, "c": 6.067, "beta": 115.02}, "sites": [["Ag", "4c", 0.2481, 0, 0.2837], ["Cd", "2a", 0, 0.5347, 0], ["Ge", "2b", 0, 0.0522, 0.5], ["Te", "4c", 0.1307, 0.7986, 0.8459], ["Se", "4c", 0.114, 0.2608, 0.3693]], "relaxed_in": "r²SCAN+rVV10", "starting_structure": "a calculated one from the Open Quantum Materials Database"}, "values": {"host_band_gap_eV": 0.8, "stable_charges": [1, 0], "transition_levels": [{"charges": "+1/0", "above_valence_band_eV": 0.79, "below_conduction_band_eV": 0.01, "kind": "shallow donor"}], "formation_energy_with_fermi_level_at_valence_band_top_eV": {"+1": -0.1, "0": 0.69}, "formation_energy_with_fermi_level_in_mid_gap_eV": 0.3, "growth_for_these_energies": {"favours_the_defect": "most", "chemical_potentials_from_elements_at_0_K_eV": {"In": -1.27, "Cd": -1.07}, "in_equilibrium_with": ["the phases into which the crystal would decompose, in its place", "elemental Te", "solid GeTe from Alexandria", "solid Ag₈GeTe₆ (structure by analogy)", "solid Cd₂GeSe₄ (structure by analogy)", "solid InGeSe₃ from OQMD", "solid AgInGeTe₄ (structure by analogy)"]}}, "ground_state": {"method": "r²SCAN+rVV10", "program": "our DFT code", "energy_above_hull_meV_per_atom": 34, "magnetic_order": "none"}, "notes_on_the_results": {"notes": ["Aligned by the mean electrostatic potential, HSE06's valence-band top lies 0.31 eV below r²SCAN+rVV10's, and its conduction-band bottom 0.18 eV above r²SCAN+rVV10's, whose gap is 0.31 eV with the supercell's settings. These values leave out spin–orbit coupling, which narrows the ground state's gap by 0.11 eV. Unless it is said below, a deep level stays put while those edges move, so its depth changes by that edge's shift.", "The level (+1/0) is shallow: no deeper state of its electron was found by a search that began in PBEsol, and a hydrogen-like model with a calculated band mass of 0.11 free-electron masses binds it by roughly 0.011 eV.", "At a charge of +1, it has 2 Se at 2.66 Å and 2 Te at 2.81 Å, where Cd had 2 Se at 2.70 Å and 2 Te at 2.84 Å.", "These energies put the crystal 34 meV per atom above its competing phases of other formulas, so it is taken as level with them, which narrows the chemical potentials' range or fixes them.", "At a charge of −1 the extra electrons spread widely from each of the search's usual starting structures that settled in PBEsol, whose conduction band lies too low. So four distorted starting structures were relaxed again at a k-point where that band lies 0.15 eV higher. The lowest structure that kept those electrons localised wasn't the best at that charge back at the usual k-point. A DX centre isn't ruled out.", "With the Fermi level at the valence-band top, the formation energy is 2.52 eV at a charge of −1. By these runs that charge is never stable, and in a larger cell the defect may not keep it.", "With the Fermi level less than 0.10 eV above the valence-band top its energy is below zero, so it would form until it had pushed the Fermi level back."], "on_the_method": {"known_error": "Twenty donors' levels were 0.15 eV from measured ones on average, but the seven deeper than 0.1 eV were 0.4 off and the worst 1.4; formation energies were 0.5 eV off for Schottky and Frenkel pairs, nearly all in halides, and a like calculation of neutral oxygen vacancies was 0.8 eV off."}}, "run_times": {"this_property": ["Our DFT code, r²SCAN single point, 2 runs (8 atoms): 8 s (48 k-points) and 28 s (180 k-points) on 4 vCPUs (Intel Xeon 6975P-C).", "Our DFT code, r²SCAN single point with band energies, 2 runs (8 atoms, 96 k-points): 15 s (bands at 5 k-points) and 68 s (bands at 185 k-points) on 4 vCPUs (Intel Xeon 6975P-C).", "Our DFT code, HSE06 single point with band energies (8 atoms, 75 k-points, bands at 2 k-points): 2.5 min on 16 vCPUs (AMD EPYC).", "Our DFT code, HSE06 single point (8 atoms, 75 k-points): 2.0 min on 16 vCPUs (AMD EPYC).", "Our DFT code, r²SCAN single point with band energies (8 atoms, 75 k-points, bands at 4 k-points): 16 s on 4 vCPUs (AMD EPYC).", "Our DFT code, r²SCAN DFPT permittivity and Born charges with their ground state (8 atoms, 32 k-points): 2.2 min on 16 vCPUs (AMD EPYC).", "Our DFT code, r²SCAN DFPT Γ-point phonons with their ground state (8 atoms, 32 k-points): 26 s on 16 vCPUs (AMD EPYC).", "pydefect, finite-size charge corrections, 13 runs: 2 to 3 s each on 4 vCPUs (AMD EPYC), summing to 32 s.", "Its runs, timed or not, include those on the perfect crystal, and any on an element, but not those behind its hull of competing phases."]}}